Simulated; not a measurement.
{"material": "amorphous Hf₈₁Y₁₂Ti₇ oxide", "family": "amorphous high-κ oxides", "design": {"base": "Hf", "second": "Y", "second_percent": 12, "third": "Ti", "third_percent": 7, "fourth": null, "fourth_percent": 0, "nitrogen": 0}, "nominal_atomic_percent": {"Hf": 27.55, "O": 65.99, "Ti": 2.38, "Y": 4.08}, "method": "One cell of this glass, which learned potentials quenched from the melt and DFT then relaxed. One cell's values scatter about the glass's. Springs kept the hot anions from pairing. So fast a quench leaves more disorder than a real glass has, and the composition may really crystallise or unmix. VASP then calculated the cells in r²SCAN+rVV10 at one k-point, without spin. A cell counts as relaxed if no force is over 0.15 eV/Å. A learned potential proposes how the ions follow a strain or a field, and directions in which it slides are pinned. That can leave one cell's modulus a fifth too high. The moduli are Voigt's averages, an upper bound. Neighbours are counted within 1.32 times the cation's usual distance to its three nearest anions, and their means are over the cations. The mean bond length averages each kind of bond's median. The formation energy is from the elements' crystals and molecules, whose runs had their own cutoff and k-meshes, with no correction. The electrons' responses are plain r²SCAN's. The spectrum is of independent electrons on a finer mesh, with the empty bands raised by HSE06's shift. Tauc's line is fitted where α is 30,000 to 200,000 per cm, and no gap is given where it ends well below the cells' lowest transitions. The index is at 633 nm, from ε∞ in a finite field, with that spectrum's dispersion.", "check_against_measurements": {"summary": "Against measurements on dense films and bulk glasses of oxides and oxynitrides, this method's mean error, and its root-mean-square error in a change, were: density 1% low and 5% (45 cases); Young's modulus 18% low and 21% (29 cases); index 1% high and 3% (34 cases); dielectric constant κ 3% low and 37% (76 cases); Tauc gap 13% low and 23% (31 cases, and 1 with no value). Over amorphous materials of all sorts, they were 1% high and 2% for 50 bond lengths, and 1% high and 13% for 53 coordination numbers. No formation energy or thermal conductivity was compared.", "properties": {"density": {"bar": "met", "least_change_taken_as_resolved": "12%"}, "Young's modulus": {"bar": "missed, with an error in a change of 21% (23% among films), against a bar of 11% and 64% for predicting no change", "least_change_taken_as_resolved": "26%"}, "refractive index": {"bar": "missed, with an error in a change of 4.1% among films, against a bar of 3.5% and 19% for predicting no change", "least_change_taken_as_resolved": "7%"}, "dielectric constant κ": {"bar": "missed, with an error in a change of 37% (45% among films), against a bar of 15% and 90% for predicting no change", "least_change_taken_as_resolved": "57%"}, "Tauc gap": {"bar": "missed, with an error in a change of 23%, against a bar of 9% and 39% for predicting no change", "least_change_taken_as_resolved": "26%"}, "mean bond length": {"bar": "missed, with an error in a change of 2.7% among films, against a bar of 2% and 22% for predicting no change", "least_change_taken_as_resolved": "4%"}, "mean coordination number": {"bar": "missed, with an error in a change of 13% (15% among films), against a bar of 10% and 69% for predicting no change", "least_change_taken_as_resolved": "17%"}}}, "atoms_in_the_cell": {"Hf": 27, "O": 66, "Ti": 3, "Y": 4}, "density_g_per_cm3": 8.368, "youngs_modulus_gpa": 119.861, "mean_coordination": 6.206, "mean_bond_length_angstrom": 2.103, "formation_energy_ev_per_atom": -3.695, "static_dielectric_constant": 18.317, "refractive_index": 2.087, "tauc_gap_ev": 4.495, "bulk_modulus_gpa": 114.47, "shear_modulus_gpa": 45.214, "electronic_dielectric_constant": 4.222, "hse06_gap_between_levels_at_gamma_ev": 4.682, "failures": [], "structure_from_the_learned_potential": {"cubic_cell_side_angstrom": 10.835, "positions_angstrom": {"Hf": [[5.393, 3.798, 0.826], [0.702, 1.836, 10.461], [7.377, 7.144, 7.909], [0.365, 9.754, 0.753], [2.498, 4.762, 10.814], [8.53, 3.202, 0.351], [7.269, 6.821, 0.193], [0.706, 1.007, 4.273], [6.225, 1.871, 3.616], [5.559, 4.284, 5.827], [7.316, 7.763, 4.687], [2.479, 8.271, 5.646], [3.828, 0.666, 5.375], [10.404, 5.347, 9.6], [8.452, 10.39, 9.601], [3.519, 1.137, 1.438], [4.586, 6.43, 3.203], [2.005, 7.844, 8.751], [10.63, 8.764, 4.095], [10.328, 6.253, 6.636], [3.997, 8.395, 0.123], [7.729, 4.93, 3.21], [5.205, 9.822, 7.642], [8.571, 0.245, 5.713], [2.976, 3.542, 3.441], [1.488, 6.67, 2.334], [4.374, 5.691, 8.401]], "O": [[9.861, 1.748, 1.197], [10.399, 4.159, 7.755], [4.625, 2.717, 2.44], [7.24, 0.598, 2.337], [0.9, 5.955, 0.448], [9.072, 9.964, 0.821], [3.984, 4.101, 7.224], [1.72, 9.64, 4.33], [4.073, 9.535, 5.892], [8.781, 5.76, 8.231], [9.378, 1.959, 6.565], [4.165, 8.852, 8.985], [10.381, 3.485, 10.351], [4.665, 0.885, 7.266], [6.983, 3.489, 4.535], [10.792, 10.555, 2.728], [3.101, 6.929, 7.272], [8.176, 6.938, 3.103], [1.683, 0.418, 0.78], [8.056, 8.199, 9.624], [1.674, 4.708, 9.029], [2.262, 2.824, 0.572], [8.808, 5.435, 0.158], [10.555, 10.501, 5.491], [0.306, 8.242, 2.076], [6.588, 8.668, 6.735], [9.226, 4.752, 5.438], [5.892, 5.952, 7.073], [1.967, 1.128, 5.983], [1.274, 1.87, 8.594], [0.991, 5.221, 5.832], [6.972, 3.378, 7.253], [0.016, 6.574, 3.803], [3.709, 4.905, 1.806], [0.428, 7.923, 5.865], [8.583, 7.236, 6.173], [9.56, 4.247, 2.868], [1.836, 8.755, 10.571], [6.128, 6.413, 9.507], [8.569, 9.393, 4.294], [2.416, 1.529, 3.212], [2.81, 7.046, 4.09], [7.199, 3.226, 1.968], [5.934, 8.213, 0.777], [0.217, 6.987, 8.485], [6.505, 10.633, 8.984], [8.163, 1.563, 9.95], [3.311, 6.642, 9.96], [5.545, 8.18, 3.734], [4.536, 2.524, 4.996], [6.317, 5.877, 4.526], [10.632, 10.772, 9.792], [4.19, 10.166, 0.999], [4.911, 1.875, 0.091], [4.323, 4.319, 9.973], [1.855, 9.348, 7.522], [4.685, 0.365, 3.398], [4.05, 4.883, 4.457], [1.431, 4.681, 2.813], [3.367, 7.432, 1.762], [6.841, 3.722, 10.251], [9.354, 1.323, 3.979], [6.254, 5.628, 1.725], [6.708, 0.666, 5.179], [8.99, 10.38, 7.65], [0.974, 3.041, 4.639]], "Ti": [[9.106, 0.544, 2.281], [8.805, 3.616, 6.865], [0.011, 4.654, 4.127]], "Y": [[0.437, 0.107, 7.571], [6.066, 2.015, 8.962], [5.91, 9.75, 2.328], [1.715, 3.516, 7.089]]}}, "structure_relaxed_by_dft": {"cubic_cell_side_angstrom": 10.815, "positions_angstrom": {"Hf": [[5.382, 3.787, 0.829], [0.702, 1.835, 10.449], [7.372, 7.149, 7.908], [0.362, 9.736, 0.753], [2.499, 4.756, 10.795], [8.515, 3.203, 0.358], [7.271, 6.805, 0.21], [0.693, 1.004, 4.262], [6.206, 1.879, 3.607], [5.552, 4.283, 5.821], [7.276, 7.743, 4.699], [2.468, 8.25, 5.637], [3.795, 0.66, 5.332], [10.394, 5.34, 9.594], [8.424, 10.372, 9.586], [3.513, 1.121, 1.442], [4.585, 6.412, 3.185], [2.015, 7.841, 8.74], [10.595, 8.748, 4.089], [10.304, 6.244, 6.631], [4.011, 8.377, 0.118], [7.734, 4.923, 3.215], [5.181, 9.822, 7.612], [8.544, 0.22, 5.698], [2.969, 3.525, 3.446], [1.492, 6.68, 2.335], [4.383, 5.688, 8.388]], "O": [[9.859, 1.749, 1.201], [10.368, 4.174, 7.72], [4.617, 2.704, 2.441], [7.218, 0.626, 2.319], [0.896, 5.951, 0.442], [9.036, 9.947, 0.831], [3.993, 4.085, 7.223], [1.712, 9.619, 4.315], [4.059, 9.518, 5.873], [8.781, 5.79, 8.25], [9.416, 1.928, 6.54], [4.137, 8.841, 8.955], [10.342, 3.457, 10.287], [4.641, 0.895, 7.231], [6.964, 3.485, 4.532], [10.768, 10.535, 2.721], [3.104, 6.916, 7.251], [8.156, 6.932, 3.095], [1.686, 0.406, 0.784], [8.055, 8.194, 9.622], [1.663, 4.674, 9.016], [2.255, 2.818, 0.589], [8.795, 5.408, 0.183], [10.521, 10.462, 5.468], [0.292, 8.23, 2.083], [6.579, 8.663, 6.709], [9.196, 4.735, 5.414], [5.906, 5.935, 7.063], [1.939, 1.122, 5.973], [1.278, 1.865, 8.584], [0.987, 5.202, 5.819], [6.982, 3.356, 7.231], [10.811, 6.557, 3.805], [3.703, 4.879, 1.797], [0.423, 7.905, 5.85], [8.563, 7.215, 6.163], [9.551, 4.225, 2.851], [1.838, 8.735, 10.565], [6.113, 6.429, 9.497], [8.523, 9.375, 4.275], [2.425, 1.495, 3.229], [2.794, 7.035, 4.066], [7.179, 3.232, 1.971], [5.938, 8.199, 0.783], [0.244, 6.957, 8.457], [6.484, 10.613, 8.962], [8.138, 1.558, 9.942], [3.307, 6.624, 9.938], [5.518, 8.165, 3.732], [4.51, 2.524, 4.982], [6.308, 5.87, 4.527], [10.6, 10.758, 9.781], [4.192, 10.137, 1.003], [4.899, 1.867, 0.094], [4.32, 4.31, 9.955], [1.84, 9.331, 7.494], [4.682, 0.361, 3.384], [4.048, 4.879, 4.446], [1.44, 4.699, 2.814], [3.374, 7.397, 1.742], [6.832, 3.733, 10.229], [9.325, 1.32, 3.973], [6.232, 5.625, 1.729], [6.685, 0.674, 5.174], [8.957, 10.355, 7.632], [1.002, 3.039, 4.604]], "Ti": [[9.081, 0.544, 2.273], [8.809, 3.577, 6.837], [0.026, 4.655, 4.113]], "Y": [[0.426, 0.118, 7.549], [6.041, 2.025, 8.944], [5.922, 9.727, 2.332], [1.726, 3.493, 7.073]]}}, "run_times": ["melt and quench on the learned potential PET-MAD-S 1.6 (with VASP's single points, to correct its pressure), 6 runs (97 to 100 atoms): 8,272 to 15,215 s each on 4 vCPUs (AMD EPYC).", "r²SCAN+rVV10 relaxation in VASP, 6 runs (97 to 100 atoms): 273 to 1,147 s each on 16 vCPUs (AMD EPYC, Intel Xeon).", "r²SCAN response to a field in VASP, 4 runs (100 atoms): 1,525 to 2,712 s each on 16 vCPUs (AMD EPYC).", "r²SCAN+rVV10 force constants in VASP, 4 runs (100 atoms): 681 to 1,197 s each on 16 vCPUs (AMD EPYC, Intel Xeon).", "r²SCAN+rVV10 elastic constants in VASP, 6 runs (97 to 100 atoms): 965 to 4,172 s each on 16 vCPUs (AMD EPYC, Intel Xeon).", "HSE06 levels in VASP, 4 runs (100 atoms): 257 to 417 s each on 16 vCPUs (AMD EPYC).", "r²SCAN optical spectrum in VASP, 4 runs (100 atoms): 504 to 1,034 s each on 16 vCPUs (AMD EPYC, Intel Xeon)."]}